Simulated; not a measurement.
{"formula": "Ba2CaUS6", "space_group": "P2_1/c", "property": "relaxed structure and formation energy", "method": {"name": "r²SCAN+rVV10", "program": "dft", "known_error": "On compounds of Pa to Cm in our tests, with or without rVV10, it missed over 50 measured formation enthalpies by 0.07 to 0.08 eV per atom and 147 volumes by 2.2% on average. Its competing phases and elements may have used any of our builds. Put on one zero, their energies agreed within 0.13 meV per atom in nine of ten, but about one magnetic run in fifty ended in another state."}, "notes": ["A learned potential took the relaxation's first steps, and DFT finished it. No distortion of lower symmetry was looked for, except any that an order of spins or orbitals brings, so the crystal may be unstable against one.", "The values with spin–orbit coupling rest on a further run, with no atom moved. All the others leave it out. With Pa to Cm we haven't tested the coupling's effect on the formation energy against measurement, and it can differ much between functionals and between programs.", "The hull is built from a list of measured and predicted phases of these elements, in the same method. Most of those were relaxed by a learned potential and then loosely by DFT, which in a few left the potential's cell as it was.", "In our tests the cohesive energies of Th to Cm missed by up to 1 eV per atom.", "A label such as S1 counts that element's sites, in the structure's order.", "The formation energy is relative to bcc Ba, fcc Ca, α-U and orthorhombic S₈.", "Our list of phases has no other structure of this formula, so none was compared.", "Uranium has no stable isotope, so this crystal is radioactive.", "The gap in r²SCAN+rVV10 is typically 20 to 30% too narrow, by our tests.", "With spin–orbit coupling a gap in r²SCAN+rVV10 is usually too narrow, so it needn't be nearer the real one than the gap without."], "structure": {"cell": {"a": 7.129, "b": 7.433, "c": 12.481, "beta": 124.73}, "sites": [["Ba", "4e", 0.2321, 0.0641, 0.7491], ["Ca", "2a", 0, 0, 0], ["U", "2d", 0.5, 0, 0.5], ["S", "4e", 0.1678, 0.1902, 0.4575], ["S", "4e", 0.268, 0.7133, 0.4554], ["S", "4e", 0.3445, 0.0181, 0.2604]], "relaxed_in": "r²SCAN+rVV10", "before_relaxation": {"source": "a calculated one from the Alexandria database", "space_group": "P2_1/c", "cell": {"a": 7.201, "b": 7.52, "c": 12.601, "beta": 124.8}, "sites": [["Ba", "4e", 0.231, 0.0643, 0.7487], ["Ca", "2a", 0, 0, 0], ["U", "2d", 0.5, 0, 0.5], ["S", "4e", 0.1704, 0.1911, 0.4571], ["S", "4e", 0.2651, 0.7163, 0.4536], ["S", "4e", 0.3465, 0.0208, 0.2613]]}}, "values": {"formation_energy_eV_per_atom": -2.075, "energy_above_hull_meV_per_atom": 0, "cohesive_energy_eV_per_atom": 5.19, "band_gap_eV": 1.23, "gap_is_direct": true, "least_direct_gap_eV": 1.23, "density_g_per_cm3": 4.55, "volume_Å3_per_atom": 27.18, "magnetic_order": "none", "formation_energy_with_spin_orbit_eV_per_atom": -2.094, "band_gap_with_spin_orbit_eV": 1.07, "least_direct_gap_with_spin_orbit_eV": 1.07, "dimensions_of_bonding": 3, "is_polar": false, "nearest_neighbours_Å": {"U–S": 2.53, "Ca–S": 2.74, "Ba–S": 3.15}, "neighbours": {"Ba": "8 S at 3.15 to 3.54 Å [1 more S at 4.09 Å]", "Ca": "6 S (2 at 2.74, 2 at 2.77 and 2 at 2.78 Å) [CaS₆ octahedron]", "U": "6 S (2 at 2.53, 2 at 2.54 and 2 at 2.56 Å) [US₆ octahedron]", "S1": "1 U at 2.54 Å, 1 Ca at 2.78 Å and 3 Ba (1 at 3.16, 1 at 3.42 and 1 at 3.53 Å)", "S2": "1 U at 2.56 Å, 1 Ca at 2.77 Å and 3 Ba (1 at 3.19, 1 at 3.40 and 1 at 3.54 Å)", "S3": "1 U at 2.53 Å, 1 Ca at 2.74 Å and 2 Ba at 3.15 and 3.19 Å"}, "lowest_mixture_of_other_formulas": [{"formula": "Ba2US6", "space_group": "P4_2/nmc", "share_of_atoms": 0.45, "formation_energy_eV_per_atom": -1.781, "structure_is_from": "the Materials Project"}, {"formula": "Ba2US4", "space_group": "Pbam", "share_of_atoms": 0.35, "formation_energy_eV_per_atom": -2.22, "structure_is_from": "Alexandria"}, {"formula": "CaS", "space_group": "Fm-3m", "share_of_atoms": 0.2, "formation_energy_eV_per_atom": -2.485, "structure_is_from": "the Materials Project"}], "energy_above_that_mixture_meV_per_atom": 0}, "notes_on_the_results": {"notes": ["Through its 8 S, Ba shares faces with 1 Ca and 1 U, edges with 4 Ba, 2 Ca and 2 U, and corners with 6 Ba, 1 Ca and 1 U. Through its 6 S, Ca shares faces with 2 Ba, edges with 4 Ba, and corners with 2 Ba and 6 U. Through its 6 S, U shares faces with 2 Ba, edges with 4 Ba, and corners with 2 Ba and 6 Ca.", "The relaxed crystal is itself among the listed phases, one from Alexandria.", "No moments survive from a start with parallel spins.", "The band gap is direct, at the zone-boundary point k = (0.5, 0, 0). The valence bands are as high at a point near k = (0.49, 0.46, −0.32), to within 0.01 eV. Here k is in the reciprocal axes of the conventional cell."]}, "run_times": {"relaxation_and_ground_state": ["The learned potential PET-OMat, first guess at the structure, which DFT may not use (20 atoms): 9 s on 4 vCPUs (AMD EPYC).", "r²SCAN+rVV10 single point, 2 runs (20 atoms): 17 s (24 k-points, spin-polarised) and 17 s (72 k-points) on 16 vCPUs (Intel Xeon).", "r²SCAN+rVV10 single point (20 atoms, 12 k-points): 10 s on 4 vCPUs (AMD EPYC).", "r²SCAN+rVV10 relaxation (20 atoms, 24 k-points, 6 steps): 1.7 min on 16 vCPUs (AMD EPYC).", "r²SCAN+rVV10 single point with band energies, 3 runs (20 atoms, 24 k-points): from 11 s (bands at 55 k-points) to 18 s (bands at 22 k-points) on 16 vCPUs, summing to 41 s.", "r²SCAN+rVV10+SOC single point with band energies, 2 runs (20 atoms, 12 k-points): 21 s (bands at 13 k-points) and 25 s (with a search for the band edges over many further k-points) on 16 vCPUs (Intel Xeon).", "Together these used 60 vCPU-minutes."]}}